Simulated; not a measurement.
{"formula": "TlPO2F2", "space_group": "Cmcm", "property": "refractive index and optical absorption", "method": {"name": "r²SCAN+rVV10 by independent particles, moved to HSE06's gap, without excitons, local fields, phonons or spin–orbit coupling", "program": "dft", "known_error": "In our tests on 54 crystals with direct gaps over 1.2 eV, it missed the refractive index measured below the gap by 3% on average, while Abbe numbers were about a quarter too high, and absorption near the edge was often only half the measured."}, "notes": ["If p, d or f levels of Tl form a band edge, spin–orbit coupling mixes them, which can shrink the spread between polarisations.", "The onsets share the error of HSE06's gap. In our tests on ten halides of Tl or Pb, HSE06 without spin–orbit coupling missed the measured gap by 0.3 eV on average, either way.", "In our tests on five halides of Tl or Pb, HSE06's gap with the coupling was 0.4 to 1.0 eV narrower than the measured one.", "Coordinates of k are in the reciprocal axes of the conventional cell.", "The remaining notes are on the crystal's structure and ground state.", "The gap in r²SCAN+rVV10 is typically 20 to 30% too narrow, by our tests.", "With spin–orbit coupling a gap in r²SCAN+rVV10 is usually too narrow, so it needn't be nearer the real one than the gap without."], "caution": "Some of these results are doubtful; see the notes after them.", "values": {"refractive_index_at_long_wavelengths": 1.68, "electronic_permittivity": 2.84, "refractive_index_at_589_nm": 1.71, "refractive_index_at_589_nm_by_polarisation": {"along a": 1.75, "along b": 1.67, "along c": 1.7}, "birefringence_at_long_wavelengths": 0.08, "birefringence_at_589_nm": 0.086, "abbe_number": 40, "onset_of_direct_absorption_at_1_per_μm_eV": 5.4, "onset_above_band_gap_eV": 0.14, "onset_of_direct_absorption_at_10_per_μm_eV": 5.72, "direct_absorption_at_589_nm_per_μm": 0, "efficiency_of_an_ideal_solar_cell_0.5_μm_thick_by_direct_absorption_percent": 0.0}, "structure": {"cell": {"a": 6.282, "b": 7.471, "c": 8.267}, "sites": [["Tl", "4a", 0, 0, 0], ["P", "4c", 0, 0.5077, 0.25], ["O", "8g", 0.2067, 0.6028, 0.25], ["F", "8f", 0, 0.3687, 0.1072]], "relaxed_in": "r²SCAN+rVV10", "starting_structure": "a calculated one, made by putting other elements into a structure from the Materials Project or the Crystallography Open Database and relaxing it with the learned potential PET-OMat"}, "ground_state": {"method": "r²SCAN+rVV10", "program": "dft", "energy_above_hull_meV_per_atom": 38, "magnetic_order": "none"}, "notes_on_the_results": {"notes": ["Every transition is moved up by 0.90 eV, which makes the least direct gap 5.39 eV, as in HSE06. The band gap in HSE06 is 5.26 eV, and without phonons nothing is absorbed between the two.", "The transition across r²SCAN+rVV10's least direct gap, at the zone-boundary point k = (0.5, 0.5, 0), is allowed: its Kane energy 2|p|²/m is 1.45 eV, as a mean over polarisations (2.9 along a, 1.5 along b and 0.00 along c).", "Some polarisation reaches 1 per μm at 5.39 eV, and at 5.56 eV all of them do, a spread of 0.18 eV. By axis, it is first reached at 5.39 eV along a, 5.40 eV along b and 5.56 eV along c.", "Up to 12 eV, the mean ε₂, smoothed by 0.1 eV, has a peak of 4.2 at 8.4 eV.", "Spin–orbit coupling, which is left out, narrows the least direct gap by 0.21 eV, and may move the onsets by as much.", "The remaining notes are on the crystal's structure and ground state.", "The crystal's relaxation moved far from the starting structure.", "Another structure of this formula, one from our own calculations in space group C2/c, lies 29 meV per atom below the crystal."]}, "run_times": {"this_property": ["HSE06 single point with band energies (12 atoms, 32 k-points, bands at 2 k-points): 16 s on 16 vCPUs (AMD EPYC).", "r²SCAN+rVV10 single point with independent-particle optics (12 atoms, 96 k-points, 48-point k-mesh for the optics, 85 bands, k·p interpolation between the k-points): 42 s on 4 vCPUs (Intel Xeon).", "r²SCAN+rVV10 single point with independent-particle optics (12 atoms, 96 k-points, 1 k-point for the optics, 23 empty bands): 27 s on 4 vCPUs (Intel Xeon).", "Together these used 8.9 vCPU-minutes."]}}